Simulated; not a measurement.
{"formula": "PTeCl9", "space_group": "Ima2", "property": "effective masses", "method": {"name": "r²SCAN+rVV10 without spin–orbit coupling or phonons, as the bare bands' conductivity masses, averaged over each edge's carriers at 300 K", "program": "The DFT code and BoltzTraP2 26.3.1"}, "notes": ["A carrier's mass is the harmonic mean over directions.", "The distance to the next band is the least at one k-point, among the states within 0.1 eV of the edge.", "A density-of-states mass gives the effective density of states at 300 K, and can lie under the conductivity mass where a band isn't parabolic.", "Spin–orbit coupling on its heavy atoms can change the masses markedly.", "Coordinates of k are in the reciprocal axes of the conventional cell.", "The remaining notes are on the crystal's structure and ground state.", "The gap of a halide in r²SCAN+rVV10 is typically 25 to 35% too narrow, by our tests."], "caution": "Some of these results are doubtful; see the notes after them.", "values": {"electron_mass_mₑ": 4.3, "electron_masses_by_direction_mₑ": {"along c": 2.4, "along a": 5.0, "along b": 11}, "electron_density_of_states_mass_mₑ": 3.4, "effective_density_of_conduction_states_at_300_K_per_cm3": 1.5e+20, "conduction_bottom_at": "zone-boundary point k = (1, 0, 0)", "distance_to_the_next_conduction_band_eV": 0.02, "hole_mass_mₑ": 1.8, "hole_masses_by_direction_mₑ": {"along c": 1.3, "along b": 1.4, "along a": 4.0}, "hole_density_of_states_mass_mₑ": 2.4, "effective_density_of_valence_states_at_300_K_per_cm3": 9.6e+19, "valence_top_at": "near k = (0, 0.56, 0)", "distance_to_the_next_valence_band_eV": 0.2}, "structure": {"cell": {"a": 16.646, "b": 12.184, "c": 11.989}, "sites": [["P", "8c", 0.0094, 0.2237, 0], ["Te", "4b", 0.25, 0.035, 0.2921], ["Te", "4b", 0.25, 0.5984, 0.2144], ["Cl", "4b", 0.25, 0.0987, 0.7195], ["Cl", "4b", 0.25, 0.1252, 0.1121], ["Cl", "4b", 0.25, 0.199, 0.4011], ["Cl", "4b", 0.25, 0.5828, 0.9836], ["Cl", "4b", 0.25, 0.6105, 0.4129], ["Cl", "4b", 0.25, 0.6732, 0.6932], ["Cl", "8c", 0.0525, 0.6304, 0.6006], ["Cl", "8c", 0.0635, 0.6848, 0.9145], ["Cl", "8c", 0.0721, 0.1293, 0.9004], ["Cl", "8c", 0.0822, 0.1836, 0.5855], ["Cl", "8c", 0.098, 0.5884, 0.2159], ["Cl", "8c", 0.0985, 0.0462, 0.2895]], "relaxed_in": "r²SCAN+rVV10", "starting_structure": "a measured one from the Crystallography Open Database"}, "ground_state": {"method": "r²SCAN+rVV10", "program": "dft", "energy_above_hull_meV_per_atom": 0, "magnetic_order": "none"}, "notes_on_the_results": {"on_the_method": {"known_error": "We have no test on bands as narrow as its electrons', whose masses depend strongly on the functional, and whose real carriers often hop as small polarons, while in our tests the holes' masses of nine semiconductors were 13% off HSE06's."}}, "run_times": {"this_property": ["r²SCAN+rVV10 single point with band energies, 6 runs (44 atoms, 2×2×2 k-mesh): from 23 s (bands at 13 k-points) to 5.0 min (bands at 320 k-points) on 16 vCPUs (AMD EPYC), summing to 15 min.", "BoltzTraP2, band interpolation and Boltzmann transport (44 atoms, 8 bands, 346 irreducible k-points): 5 s on 4 vCPUs (AMD EPYC).", "Together these used 4.1 vCPU-hours."]}}